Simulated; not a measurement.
{"formula": "Tl2Ni2TeO6", "space_group": "C2/m", "property": "effective masses", "method": {"name": "r²SCAN+U without spin–orbit coupling or phonons, as the bare bands' conductivity masses, averaged over each edge's carriers at 300 K", "program": "The DFT code and BoltzTraP2 26.3.1", "known_error": "We have no test on magnets, whose masses depend strongly on the functional and the U."}, "notes": ["A carrier's mass is the harmonic mean over directions.", "The distance to the next band is the least at one k-point, among the states within 0.1 eV of the edge.", "Spin–orbit coupling on its heavy atoms can change the masses markedly.", "The moments are held in their order, which a real crystal may have lost at 300 K. Another order, even of nearly the same energy, can halve or double a heavy mass.", "These masses can depend strongly on the U, and with the same U two codes differed by a quarter in one of our tests. Real carriers in such a crystal may hop as small polarons, which are left out.", "The remaining notes are on the crystal's structure and ground state.", "In our tests on oxides of divalent Mn or Ni, the gap in r²SCAN with a U was mostly too narrow, by up to 1.8 eV.", "With spin–orbit coupling a gap in r²SCAN+U is usually too narrow, so it needn't be nearer the real one than the gap without.", "r²SCAN+U can choose the wrong magnetic order, or give one to a crystal that really has none."], "values": {"electron_mass_mₑ": 0.64, "electron_masses_by_direction_mₑ": {"at 14° from the normal to the bc plane": 0.52, "along b": 0.59, "at 14° from c": 0.93}, "electron_density_of_states_mass_mₑ": 1.0, "effective_density_of_conduction_states_at_300_K_per_cm3": 2.6e+19, "distance_to_the_next_conduction_band_of_its_spin_eV": 0.85, "hole_mass_mₑ": 0.93, "hole_masses_by_direction_mₑ": {"at 20° from a": 0.58, "along b": 1.2, "at 20° from the normal to the ab plane": 1.6}, "hole_density_of_states_mass_mₑ": 1.5, "effective_density_of_valence_states_at_300_K_per_cm3": 4.7e+19, "distance_to_the_next_valence_band_of_its_spin_eV": 0.22}, "structure": {"cell": {"a": 5.32, "b": 9.175, "c": 6.824, "beta": 107.45}, "sites": [["Tl", "4g", 0, 0.1712, 0], ["Ni", "4h", 0, 0.3334, 0.5], ["Te", "2c", 0, 0, 0.5], ["O", "4i", 0.2493, 0, 0.3402], ["O", "8j", 0.2158, 0.1559, 0.6596]], "relaxed_in": "r²SCAN+U (U = 2.4 eV on Ni)", "starting_structure": "a calculated one from the Alexandria database"}, "ground_state": {"method": "r²SCAN+U", "program": "dft", "energy_above_hull_meV_per_atom": 15, "magnetic_order": "antiferromagnetic"}, "notes_on_the_results": {"notes": ["The magnetic cell is twice as large as the crystal's primitive cell. That folds the bands, so the next band can be the same one, brought from another wavevector."]}, "run_times": {"this_property": ["r²SCAN+U single point with band energies, 7 runs (22 atoms, 147 k-points, spin-polarised): from 26 s (bands at 5 k-points) to 2.4 min (bands at 320 k-points) on 16 vCPUs, summing to 7.9 min.", "BoltzTraP2, band interpolation and Boltzmann transport (22 atoms, 10 bands, 539 irreducible k-points): 23 s on 4 vCPUs (AMD EPYC).", "Together these used 2.1 vCPU-hours."]}}